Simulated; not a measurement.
{"formula": "Ca8Al2Ge", "space_group": "Immm", "property": "electric field gradients and quadrupole couplings", "method": {"name": "r²SCAN", "program": "dft", "known_error": "In our tests on 74 crystals, none a known magnet or with a U, 83 quadrupole couplings lay typically 10% from the measured ones, but small ones can be far off, and in four salts with nearly degenerate d orbitals Fe's Mössbauer splittings were mostly 1.6 to 3 times too large."}, "notes": ["The gradients are for atoms at rest. Vzz is the tensor's principal value of largest size. A coupling is the size of eQVzz/h, for the isotope's tabulated quadrupole moment Q (Stone, IAEA, INDC(NDS)-0833, 2021). A site's number counts its element's sites in the structure's order.", "The gradients are those of the magnetic state, whose order, uneven filling of the orbitals or slight distortion can give a site a gradient or an asymmetry that the structure's symmetry forbids. Where it makes a site's atoms differ, the largest is given. An NQR line leaves out the hyperfine field of that order, which would split it."], "caution": "Some of these results are doubtful; see the notes after them.", "structure": {"cell": {"a": 5.429, "b": 7.375, "c": 16.953}, "sites": [["Ca", "4g", 0, 0.2528, 0], ["Ca", "4i", 0, 0, 0.1971], ["Ca", "8l", 0, 0.2364, 0.3654], ["Al", "4j", 0.5, 0, 0.3185], ["Ge", "2b", 0, 0.5, 0.5]], "relaxed_in": "r²SCAN", "starting_structure": "a calculated one from the Alexandria database"}, "values": {"sites": {"Ca1": {"Vzz_1e21_V_per_m2": -1.1, "asymmetry": 0.05, "isotope": "43Ca", "quadrupole_coupling_size_MHz": 1.09, "highest_NQR_line_MHz": 0.233}, "Ca2": {"Vzz_1e21_V_per_m2": 0.21, "asymmetry": 0.88, "isotope": "43Ca", "quadrupole_coupling_size_MHz": 0.21, "highest_NQR_line_MHz": 0.041}, "Ca3": {"Vzz_1e21_V_per_m2": 1.84, "asymmetry": 0.9, "isotope": "43Ca", "quadrupole_coupling_size_MHz": 1.82, "highest_NQR_line_MHz": 0.356}, "Al": {"Vzz_1e21_V_per_m2": -1.57, "asymmetry": 0.1, "Vzz_axis": "along a", "isotope": "27Al", "quadrupole_coupling_size_MHz": 5.57, "highest_NQR_line_MHz": 1.67}, "Ge": {"Vzz_1e21_V_per_m2": -7.98, "asymmetry": 0.71, "isotope": "73Ge", "quadrupole_coupling_size_MHz": 37.8, "highest_NQR_line_MHz": 6.03}}}, "ground_state": {"method": "r²SCAN", "program": "dft", "energy_above_hull_meV_per_atom": 85, "magnetic_order": "ferromagnetic", "kind_of_order_is_decided_in_this_method": false}, "notes_on_the_results": {"notes": ["By Löwdin's projections, Al's p orbital along the axis of Vzz holds 1.08 electrons, and the two across it 1.00 each on average. These counts move charge from anions to cations, so they compare only between sites with like neighbours, and to about 0.03 electron. In our tests an imbalance of under 0.2 electron followed the gradient poorly.", "At Ca1, Ca2, Ca3 and Ge, a coarser mesh of k-points may change the gradient by up to a quarter, or by 0.04 × 10²¹ V/m² where it is small.", "Where the asymmetry is near 1, Vzz's sign and axis say little.", "The remaining notes are on the crystal's structure and ground state.", "The magnetic order is undecided, since a rougher run with opposed spins, which are slight within the atomic spheres, ended near or below parallel spins and wasn't followed up. DFT often gives a metal weak moments that the real one lacks, so this one's may not be real."]}, "run_times": {"this_property": ["r²SCAN single point with electric field gradients, 2 runs (11 atoms, spin-polarised): 37 s (243 k-points) and 89 s (576 k-points) on 16 vCPUs (Intel Xeon).", "r²SCAN single point (11 atoms, 243 k-points, spin-polarised): 57 s on 16 vCPUs (Intel Xeon).", "Together these used 49 vCPU-minutes."]}}